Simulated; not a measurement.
{"conductor": "TaN (WC type)", "space_group": "P-6m2 (187)", "shape": "a free-standing (0001) film with both faces ending in Ta", "atoms_in_the_bare_cut's_repeat": "Ta3N2", "nominal_thickness_nm_at_r²SCAN's_lattice": 0.72, "series": ["The (0001) films of TaN (WC type) with both faces ending in Ta", "Conductors' bare films of about 0.7 nm in thickness"], "about": "The ballistic conductance counts the channels that are open along the current, with the atoms at rest. It's the most that this perfect periodic structure could pass, with ideal contacts, and isn't a resistivity: a real line conducts far less once it's longer than a mean free path, and roughness can scatter its surface's states most.", "method": "Plane-wave PAW DFT in VASP, in r²SCAN, PBEsol, RPBE and PBEsol+SOC, at 450 eV, with the datasets N and Ta_pv, about 15 Å of vacuum and no dipole correction. The structure is r²SCAN's, and in PBEsol and RPBE it's scaled evenly to that method's own bulk volume, without being relaxed again. PBEsol+SOC adds spin–orbit coupling to PBEsol's converged potential, without further self-consistency. The self-consistent run, which gives the work function, has a Gaussian smearing of 0.06 eV, and k-points that span 60 Å or more. In its fixed potential we took the bands and their slopes at 1330 k-points in r²SCAN, on a mesh that is 3 times as fine near the Fermi level. Our own script then continued each level linearly across its cell of that mesh, found the chemical potential at 300 K, and averaged the number of open channels over the electrons' energies. The bulk's values are calculated likewise, along the same direction. The nominal thickness is that of a layer that holds the conductor's atoms at the bulk's mean volume for an atom. The excess energy is at 0 K, over as much of the bulk crystal as its atoms make, with the rest as Ta metal. That is a lower bound, as the conductor may form a richer compound before it can stand beside that element. 1 fΩ m² is 10⁻¹⁵ Ω m², and one quantum is 77.5 µS.", "structure_found_by": "It's a flat cut through the crystal. It keeps r²SCAN's bulk lattice along its plane, in the shortest repeat. PBEsol relaxed all its atoms, both as cut and from a shaken start with no symmetry. The shaken one ended no lower, to within 4 meV, so r²SCAN then relaxed the other. Longer repeats and other packings weren't searched, so it needn't be the lowest form, and a real film might reconstruct or break up. r²SCAN's relaxation has 0.1 eV of smearing, and k-points that span 40 Å or more. With those it also tried a start with parallel moments and one with mixed signs. The cell is 0.015 eV lower with moments, so it was relaxed again with them. r²SCAN's final run at that structure had a largest moment of 0.06 μB and a conductance along [11-20] of 0.882 per fΩ m². It started from the relaxation's moments on the atoms, which needn't restart the relaxation's state. Another start ended 5 meV lower, with a largest moment of 0.21 μB and a conductance along [11-20] of 0.653 per fΩ m². We then relaxed it once more, from that other start, with the final run's settings, and with each stage taking the last one's density. It then lay 5 meV below the first of those two states. The results are all at this last structure, where the other methods start from its moments, and take a start from larger ones only if it ends over 3 meV lower. Another magnetic order may be lower still.", "tests": "Our sums gave free electrons' exact conductance within 1% in one, two and three dimensions, but they can miscount at a node or a small gap, usually upwards, unless the mesh there is very fine. Several metals' bulk conductances are within about 1% of those that a second code, our DFT code, gave by another method, and CoSi's and CuAl2's within 3%. A finer mesh moved most tested bulks' by at most about 1%. In seven films, of Cu, Ru, Mo, NiAl, MoP, CoSi and NbAs, a cutoff of 600 eV, 5 Å more vacuum, denser k-points or a finer mesh for the bands moved r²SCAN's conductance by at most 1.1%, its excess energy by 0.4% and its work function by 0.03 eV (0.7%). ", "lab_check": "The conductance hasn't been checked against measurements. The work functions missed our check, on 24 clean faces of ten elements, in films of 1.5 nm or more, against Derry, Kern and Worth's recommended values (as arXiv:1902.07811 quotes them). On average r²SCAN's were 0.28 eV (5.9%) off, PBEsol's 0.20 eV (4.2%) and RPBE's 0.41 eV (8.7%), mostly too low, where our mark was 5%. Their changes between faces were 38 to 43% off, against a mark of 35%, though about 89% had the right sign.", "doubts": ["Some of these results are doubtful; see the notes after them."], "results": {"r²SCAN": {"ballistic_conductance_along": {"[11-20]": {"in_quanta_of_2e2_over_h_per_nm_of_width": 6.1, "per_area_of_the_cross_section_per_fOhm_m2": 0.655, "the_bulk's_per_fOhm_m2": 0.0358, "over_the_bulk's": 18.3, "quanta_with_the_chemical_potential_shifted_by_eV": {"-0.2": 9.05, "-0.1": 7.34, "+0.1": 5.49, "+0.2": 4.81}, "percent_in_the_up_spin": 20, "conductivity_over_the_bulk's_if_all_states_had_one_lifetime": 18.2}, "[1-100]": {"in_quanta_of_2e2_over_h_per_nm_of_width": 5.95, "per_area_of_the_cross_section_per_fOhm_m2": 0.639, "the_bulk's_per_fOhm_m2": 0.0358, "over_the_bulk's": 17.8, "quanta_with_the_chemical_potential_shifted_by_eV": {"-0.2": 8.96, "-0.1": 7.23, "+0.1": 5.36, "+0.2": 4.75}, "percent_in_the_up_spin": 20, "conductivity_over_the_bulk's_if_all_states_had_one_lifetime": 18.2}}, "density_of_states_at_the_chemical_potential_per_eV_and_atom_of_the_conductor": 0.445, "the_bulk's_density_of_states": 0.0277, "work_function_eV": 5.18, "excess_energy_eV_per_atom": 0.624, "excess_energy_per_nominal_surface_J_m2": 3.35, "moments_in_the_atoms'_spheres_muB": {"least": 0.0, "most": 0.21, "sum": 0.42}}, "PBEsol": {"lengths_scaled_by": 0.9952, "ballistic_conductance_along": {"[11-20]": {"in_quanta_of_2e2_over_h_per_nm_of_width": 8.27, "per_area_of_the_cross_section_per_fOhm_m2": 0.892, "the_bulk's_per_fOhm_m2": 0.0464, "over_the_bulk's": 19.2, "quanta_with_the_chemical_potential_shifted_by_eV": {"-0.2": 9.88, "-0.1": 9.45, "+0.1": 7.08, "+0.2": 5.82}, "conductivity_over_the_bulk's_if_all_states_had_one_lifetime": 18.2}, "[1-100]": {"in_quanta_of_2e2_over_h_per_nm_of_width": 8.23, "per_area_of_the_cross_section_per_fOhm_m2": 0.888, "the_bulk's_per_fOhm_m2": 0.0464, "over_the_bulk's": 19.1, "quanta_with_the_chemical_potential_shifted_by_eV": {"-0.2": 9.68, "-0.1": 9.31, "+0.1": 7.08, "+0.2": 5.83}, "conductivity_over_the_bulk's_if_all_states_had_one_lifetime": 18.2}}, "density_of_states_at_the_chemical_potential_per_eV_and_atom_of_the_conductor": 0.544, "the_bulk's_density_of_states": 0.0345, "work_function_eV": 5.18, "excess_energy_eV_per_atom": 0.629, "excess_energy_per_nominal_surface_J_m2": 3.41, "moments_in_the_atoms'_spheres_muB": "none"}, "RPBE": {"lengths_scaled_by": 1.0087, "ballistic_conductance_along": {"[11-20]": {"in_quanta_of_2e2_over_h_per_nm_of_width": 8.23, "per_area_of_the_cross_section_per_fOhm_m2": 0.876, "the_bulk's_per_fOhm_m2": 0.0413, "over_the_bulk's": 21.2, "quanta_with_the_chemical_potential_shifted_by_eV": {"-0.2": 10.6, "-0.1": 9.54, "+0.1": 6.89, "+0.2": 5.46}, "conductivity_over_the_bulk's_if_all_states_had_one_lifetime": 19.0}, "[1-100]": {"in_quanta_of_2e2_over_h_per_nm_of_width": 8.19, "per_area_of_the_cross_section_per_fOhm_m2": 0.872, "the_bulk's_per_fOhm_m2": 0.0413, "over_the_bulk's": 21.1, "quanta_with_the_chemical_potential_shifted_by_eV": {"-0.2": 10.4, "-0.1": 9.41, "+0.1": 6.89, "+0.2": 5.48}, "conductivity_over_the_bulk's_if_all_states_had_one_lifetime": 19.0}}, "density_of_states_at_the_chemical_potential_per_eV_and_atom_of_the_conductor": 0.62, "the_bulk's_density_of_states": 0.034, "work_function_eV": 4.97, "excess_energy_eV_per_atom": 0.561, "excess_energy_per_nominal_surface_J_m2": 2.96, "moments_in_the_atoms'_spheres_muB": "none"}, "PBEsol+SOC": {"lengths_scaled_by": 0.9952, "ballistic_conductance_along": {"[11-20]": {"in_quanta_of_2e2_over_h_per_nm_of_width": 8.23, "per_area_of_the_cross_section_per_fOhm_m2": 0.888, "the_bulk's_per_fOhm_m2": 0.019, "over_the_bulk's": 46.7, "quanta_with_the_chemical_potential_shifted_by_eV": {"-0.2": 9.46, "-0.1": 8.87, "+0.1": 6.86, "+0.2": 5.39}, "conductivity_over_the_bulk's_if_all_states_had_one_lifetime": 45.4}, "[1-100]": {"in_quanta_of_2e2_over_h_per_nm_of_width": 8.12, "per_area_of_the_cross_section_per_fOhm_m2": 0.876, "the_bulk's_per_fOhm_m2": 0.019, "over_the_bulk's": 46.2, "quanta_with_the_chemical_potential_shifted_by_eV": {"-0.2": 9.38, "-0.1": 8.79, "+0.1": 6.82, "+0.2": 5.38}, "conductivity_over_the_bulk's_if_all_states_had_one_lifetime": 45.4}}, "density_of_states_at_the_chemical_potential_per_eV_and_atom_of_the_conductor": 0.594, "the_bulk's_density_of_states": 0.0251}}, "agreement_on_the_conductance_per_area": {"[11-20]": {"range_across_methods_as_percent_of_their_mean": 29, "it_is": "above the bulk's in every method"}, "[1-100]": {"range_across_methods_as_percent_of_their_mean": 30, "it_is": "above the bulk's in every method"}}, "inside_the_film": {"about": "In r²SCAN. The shares of the conductance along [11-20] weigh each state by its projections on the atoms' spheres, which favour d orbitals.", "layers": 5, "spacings_of_the_top_layers_in_the_bulk_and_here_A": [[1.443, 1.47], [1.443, 1.422], [1.443, 1.422]], "percent_of_the_conductance_by_layer_from_the_top": [["Ta", 45.2], ["N", 1.6], ["Ta", 6.3], ["N", 1.6], ["Ta", 45.2]]}, "structure_in_r²SCAN": {"repeat_A": [[2.9372, 0.0, 0.0], [1.4686, 2.5437, 0.0]], "currents'_directions": {"[11-20]": [1.0, 0.0, 0.0], "[1-100]": [0.0, -1.0, 0.0]}, "atoms_A": [["Ta", 0.0, 0.0, 7.508], ["N", 2.937, 1.696, 8.978], ["Ta", 0.0, 0.0, 10.4], ["N", 2.937, 1.696, 11.822], ["Ta", 0.0, 0.0, 13.292]], "their_moments_muB": [0.21, 0.0, 0.0, 0.0, 0.21]}, "notes_on_the_results": {"doubts": ["It has moments in r²SCAN, unlike the bulk in these runs. r²SCAN tends to overestimate a metal's moments, so they may be too large or spurious.", "The methods differ by over half on the largest moment, which is part of their spread.", "In r²SCAN two starts ended in different states of the spins, and this is the lowest that we found."]}, "run_times": ["r²SCAN relaxation of a bulk crystal, in VASP, 4 runs (1 to 2 atoms): 11 to 44 s each on 16 vCPUs (AMD EPYC, Intel Xeon).", "r²SCAN bands of a bulk crystal, in VASP (2 atoms): 494 s on 16 vCPUs (AMD EPYC).", "PBEsol relaxation of a bulk crystal, in VASP, 4 runs (1 to 2 atoms): 5 to 15 s each on 16 vCPUs (AMD EPYC, Intel Xeon).", "PBEsol bands of a bulk crystal, in VASP (2 atoms): 133 s on 16 vCPUs (Intel Xeon).", "RPBE relaxation of a bulk crystal, in VASP, 4 runs (1 to 2 atoms): 8 to 30 s each on 16 vCPUs (AMD EPYC).", "RPBE bands of a bulk crystal, in VASP (2 atoms): 160 s on 16 vCPUs (AMD EPYC).", "PBEsol bands with spin–orbit coupling of a bulk crystal, in VASP (2 atoms): 772 s on 16 vCPUs (AMD EPYC).", "PBEsol relaxation of a film, in VASP, 2 runs (5 atoms): 56 to 169 s each on 16 vCPUs (AMD EPYC, Intel Xeon).", "r²SCAN relaxation of a film, in VASP, 2 runs (5 atoms): 73 to 85 s each on 16 vCPUs (AMD EPYC, Intel Xeon).", "r²SCAN single point of a film, in VASP, 3 runs (5 atoms): 110 to 170 s each on 16 vCPUs (AMD EPYC, Intel Xeon).", "r²SCAN bands of a film, in VASP, 2 runs (5 atoms): 2,031 to 2,526 s each on 16 vCPUs (Intel Xeon).", "r²SCAN single point of a bulk crystal, in VASP, 2 runs (1 to 2 atoms): 32 to 65 s each on 16 vCPUs (Intel Xeon).", "PBEsol bands of a film, in VASP, 2 runs (5 atoms): 960 to 1,127 s each on 16 vCPUs (AMD EPYC).", "PBEsol single point of a film, in VASP, 2 runs (5 atoms): 71 to 84 s each on 16 vCPUs (AMD EPYC, Intel Xeon).", "PBEsol single point of a bulk crystal, in VASP, 2 runs (1 to 2 atoms): 11 to 13 s each on 16 vCPUs (AMD EPYC).", "RPBE bands of a film, in VASP, 2 runs (5 atoms): 1,048 to 1,253 s each on 16 vCPUs (AMD EPYC, Intel Xeon).", "RPBE single point of a film, in VASP, 2 runs (5 atoms): 78 to 136 s each on 16 vCPUs (AMD EPYC, Intel Xeon).", "RPBE single point of a bulk crystal, in VASP, 2 runs (1 to 2 atoms): 8 to 24 s each on 16 vCPUs (AMD EPYC).", "PBEsol bands with spin–orbit coupling of a film, in VASP, 2 runs (5 atoms): 2,690 to 4,483 s each on 16 vCPUs (AMD EPYC).", "r²SCAN relaxation and then bands of a film, in VASP (5 atoms): 2,734 s on 16 vCPUs (AMD EPYC)."]}